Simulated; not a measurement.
{"formula": "CoNiCuSi", "space_group": "F-43m", "property": "Bader charges", "method": {"name": "r²SCAN, with Bader's analysis of the density", "program": "our DFT code", "known_error": "In our tests on over 100 crystals, our DFT code's and VASP's mean charges of an element differed by 0.01 e in the median, and by about 0.3 e at most, in perchlorates, where our DFT code's match a calculation with all the electrons."}, "notes": ["A Bader charge is not an oxidation state: in a salt it's usually smaller, and in an alloy it also counts how the atoms share the space.", "Our own script averages the atoms' charges, and gives any maximum of the density on a bond between two like atoms of a non-metal or metalloid to those atoms.", "Electrons between the atoms, as in an electride, count as an atom's unless the density has a maximum there.", "The remaining notes are on the crystal's structure and ground state.", "r²SCAN puts the magnetic metals Cr, Fe and Co too low in energy beside many of their compounds, so one that has been made can seem unstable, most of all where that element is among its competing phases.", "r²SCAN can give a metal moments that are too large, or that the real one lacks, and can choose the wrong order."], "caution": "The crystal's structure or ground state is in some doubt; see the notes after the results.", "values": {"mean_charges_e": {"Co": -0.09, "Ni": -0.28, "Cu": 0.08, "Si": 0.29}, "mean_basin_volumes_Å3": {"Co": 10.7, "Ni": 10.9, "Cu": 9.9, "Si": 11.4}}, "structure": {"cell": {"a": 5.563}, "sites": [["Co", "4a", 0, 0, 0], ["Ni", "4b", 0.5, 0.5, 0.5], ["Cu", "4c", 0.25, 0.25, 0.25], ["Si", "4d", 0.75, 0.75, 0.75]], "relaxed_in": "r²SCAN", "starting_structure": "a calculated one from the Open Quantum Materials Database"}, "ground_state": {"method": "r²SCAN", "program": "our DFT code", "energy_above_hull_meV_per_atom": 55, "magnetic_order": "antiferromagnetic"}, "notes_on_the_results": {"notes": ["The remaining notes are on the crystal's structure and ground state.", "In its magnetic order, a distortion strains the crystal by up to 0.2%, which is averaged out in the structure that is given."]}, "run_times": {"this_property": ["Our DFT code, r²SCAN single point with Bader charges (8 atoms, 972 k-points, spin-polarised): 2.0 min on 4 vCPUs (AMD EPYC)."]}}